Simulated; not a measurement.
{"series": "Fluorite oxides with 1 Si on cation sites, in a cell of 32 formula units, stress-free", "what_changes": "the host", "about": "These values are gathered from the members' own records, and the series may have further members that aren't given here. A pair of members is compared in the methods that have both. The methods disagree on it if two put it in opposite orders, each by more than any stated margin, and it's otherwise too close to tell if one is within that margin. Signs are counted likewise. A percentage is null where the mean size is within the margin. Agreement between methods doesn't show that they're right.", "quantities": [{"quantity": "the monoclinic (P2₁/c) phase's energy over the polar phase's, in meV per formula unit", "methods_and_checks": ["DFT, from structures that the learned potential PET-MAD proposed. Each semilocal functional has its own relaxations, and any other method is a single point on those of r²SCAN+rVV10. The nearest checks against measurements follow, for r²SCAN+rVV10. The tetragonal phase's energy over the monoclinic's at 0 K, against the heats of that change in hot HfO2 and ZrO2: 28% too high on 2 values (mark 30%); the change is 98% off. This missed our marks. Whether the dopants with which one lab found a high remanent polarisation (Y, La, Sr, Ba, Nd, Sm and Er) favour polar over monoclinic HfO2, at 6.25%, more than those with a low one (Al, Ga, In, Mg, Co and Ni): 42 of 42 pairs go the right way. This met our marks. The order within either group wasn't tested. Which way HfO2's phases move with more Y, Sr, Ba, Mg or Ce, against experiment: 5 of 6 go the right way. This met our marks. The wrong one is Mg's."], "members": [{"member": "Hf0.5Zr0.5O2", "r²SCAN+rVV10": -33.7, "r²SCAN": -52.2, "PBEsol": -53.5, "LDA": -40.8, "HSE06": -66.0}, {"member": "HfO2", "r²SCAN+rVV10": -42.3, "r²SCAN": -59.4, "PBEsol": -58.6, "LDA": -48.8, "HSE06": -68.4}, {"member": "ZrO2", "r²SCAN+rVV10": -31.4, "r²SCAN": -47.7, "PBEsol": -49.8, "LDA": -37.2, "HSE06": -61.8}, {"member": "Hf0.75Zr0.25O2", "r²SCAN+rVV10": -39.2, "r²SCAN": -56.1, "PBEsol": -56.3, "LDA": -45.6, "HSE06": -67.1}, {"member": "Hf0.25Zr0.75O2", "r²SCAN+rVV10": -34.6, "r²SCAN": -52.7, "PBEsol": -49.3, "LDA": -35.1, "HSE06": -66.5}], "agreement": {"margin": 2.0, "all methods": {"on_each_member's_sign": {"agree": 5, "disagree": 0}, "on_each_pair's_order": {"agree": 4, "disagree": 1, "too_close_to_tell": 5}}, "r²SCAN against r²SCAN+rVV10": {"on_each_member's_sign": {"agree": 5, "disagree": 0}, "on_each_pair's_order": {"agree": 9, "disagree": 0, "too_close_to_tell": 1}, "mean_difference": -17.4, "mean_absolute_difference_as_percent_of_the_mean_size": 48.0, "mean_absolute_difference_in_changes_between_members_as_percent_of_their_mean_size": 20.5}, "PBEsol against r²SCAN+rVV10": {"on_each_member's_sign": {"agree": 5, "disagree": 0}, "on_each_pair's_order": {"agree": 8, "disagree": 0, "too_close_to_tell": 2}, "mean_difference": -17.3, "mean_absolute_difference_as_percent_of_the_mean_size": 47.6, "mean_absolute_difference_in_changes_between_members_as_percent_of_their_mean_size": 45.1}, "LDA against r²SCAN+rVV10": {"on_each_member's_sign": {"agree": 5, "disagree": 0}, "on_each_pair's_order": {"agree": 8, "disagree": 1, "too_close_to_tell": 1}, "mean_difference": -5.26, "mean_absolute_difference_as_percent_of_the_mean_size": 14.5, "mean_absolute_difference_in_changes_between_members_as_percent_of_their_mean_size": 50.9}, "HSE06 against r²SCAN+rVV10": {"on_each_member's_sign": {"agree": 5, "disagree": 0}, "on_each_pair's_order": {"agree": 5, "disagree": 0, "too_close_to_tell": 5}, "mean_difference": -29.7, "mean_absolute_difference_as_percent_of_the_mean_size": 82.0, "mean_absolute_difference_in_changes_between_members_as_percent_of_their_mean_size": 60.1}}}, {"quantity": "the tetragonal (P4₂/nmc) phase's energy over the polar phase's, in meV per formula unit", "methods_and_checks": ["DFT, from structures that the learned potential PET-MAD proposed. Each semilocal functional has its own relaxations, and any other method is a single point on those of r²SCAN+rVV10. The nearest checks against measurements follow, for r²SCAN+rVV10. The tetragonal phase's energy over the monoclinic's at 0 K, against the heats of that change in hot HfO2 and ZrO2: 28% too high on 2 values (mark 30%); the change is 98% off. This missed our marks. Whether the dopants with which one lab found a high remanent polarisation (Y, La, Sr, Ba, Nd, Sm and Er) favour polar over monoclinic HfO2, at 6.25%, more than those with a low one (Al, Ga, In, Mg, Co and Ni): 42 of 42 pairs go the right way. This met our marks. The order within either group wasn't tested. Which way HfO2's phases move with more Y, Sr, Ba, Mg or Ce, against experiment: 5 of 6 go the right way. This met our marks. The wrong one is Mg's."], "members": [{"member": "Hf0.5Zr0.5O2", "note": "Its own record lists a doubt. Of the Hf and Zr that could have eight bonds in the tetragonal cell, fewer keep them in r²SCAN (52%) than in r²SCAN+rVV10 (100%). So that cell has distorted there, and part of the difference between the functionals is one of structure.", "r²SCAN+rVV10": 5.5, "PBEsol": 7.7, "LDA": -4.3, "HSE06": 4.8}, {"member": "HfO2", "note": "Its own record lists a doubt. Of the Hf and Zr that could have eight bonds in the tetragonal cell, fewer keep them in r²SCAN (32%) than in r²SCAN+rVV10 (100%). So that cell has distorted there, and part of the difference between the functionals is one of structure.", "r²SCAN+rVV10": 28.1, "PBEsol": 30.4, "LDA": 22.6, "HSE06": 25.5}, {"member": "ZrO2", "r²SCAN+rVV10": -19.8, "r²SCAN": -14.7, "PBEsol": -13.6, "LDA": -31.9, "HSE06": -12.1}, {"member": "Hf0.75Zr0.25O2", "note": "Its own record lists a doubt. The cell that is listed as tetragonal is so only on average. It has distorted with the cell's own period, and only 48% of the Hf and Zr that could have eight bonds keep them. An undistorted tetragonal phase would lie higher.", "r²SCAN+rVV10": 11.2, "r²SCAN": 10.3, "PBEsol": 13.9, "LDA": 10.7, "HSE06": 8.5}, {"member": "Hf0.25Zr0.75O2", "r²SCAN+rVV10": -8.2, "r²SCAN": -5.4, "PBEsol": -2.9, "LDA": -17.9, "HSE06": -4.2}]}, {"quantity": "the polar phase's gap, in eV", "methods_and_checks": ["DFT, from structures that the learned potential PET-MAD proposed. Each semilocal functional has its own relaxations, and any other method is a single point on those of r²SCAN+rVV10. The gap counts a defect's level. The nearest checks against measurements follow. The HSE06 gap, against a film of Hf0.5Zr0.5O2: 6% too high on 1 value (mark 10%). This met our marks."], "members": [{"member": "Hf0.5Zr0.5O2", "r²SCAN+rVV10": 4.45, "r²SCAN": 4.44, "PBEsol": 3.89, "LDA": 3.91, "HSE06": 5.59}, {"member": "HfO2", "r²SCAN+rVV10": 4.9, "r²SCAN": 4.93, "PBEsol": 4.3, "LDA": 4.27, "HSE06": 6.07}, {"member": "ZrO2", "r²SCAN+rVV10": 4.39, "r²SCAN": 4.41, "PBEsol": 3.83, "LDA": 3.84, "HSE06": 5.52}, {"member": "Hf0.75Zr0.25O2", "r²SCAN+rVV10": 4.62, "r²SCAN": 4.63, "PBEsol": 4.06, "LDA": 4.06, "HSE06": 5.77}, {"member": "Hf0.25Zr0.75O2", "r²SCAN+rVV10": 4.42, "r²SCAN": 4.45, "PBEsol": 3.87, "LDA": 3.88, "HSE06": 5.56}], "agreement": {"margin": 0.03, "all methods": {"on_each_member's_sign": {"agree": 5, "disagree": 0}, "on_each_pair's_order": {"agree": 7, "disagree": 0, "too_close_to_tell": 3}}, "r²SCAN against r²SCAN+rVV10": {"on_each_member's_sign": {"agree": 5, "disagree": 0}, "on_each_pair's_order": {"agree": 7, "disagree": 0, "too_close_to_tell": 3}, "mean_difference": 0.016, "mean_absolute_difference_as_percent_of_the_mean_size": 0.4, "mean_absolute_difference_in_changes_between_members_as_percent_of_their_mean_size": 8.2}, "PBEsol against r²SCAN+rVV10": {"on_each_member's_sign": {"agree": 5, "disagree": 0}, "on_each_pair's_order": {"agree": 8, "disagree": 0, "too_close_to_tell": 2}, "mean_difference": -0.566, "mean_absolute_difference_as_percent_of_the_mean_size": 12.4, "mean_absolute_difference_in_changes_between_members_as_percent_of_their_mean_size": 8.2}, "LDA against r²SCAN+rVV10": {"on_each_member's_sign": {"agree": 5, "disagree": 0}, "on_each_pair's_order": {"agree": 8, "disagree": 0, "too_close_to_tell": 2}, "mean_difference": -0.564, "mean_absolute_difference_as_percent_of_the_mean_size": 12.4, "mean_absolute_difference_in_changes_between_members_as_percent_of_their_mean_size": 16.4}, "HSE06 against r²SCAN+rVV10": {"on_each_member's_sign": {"agree": 5, "disagree": 0}, "on_each_pair's_order": {"agree": 8, "disagree": 0, "too_close_to_tell": 2}, "mean_difference": 1.15, "mean_absolute_difference_as_percent_of_the_mean_size": 25.2, "mean_absolute_difference_in_changes_between_members_as_percent_of_their_mean_size": 7.4}}}, {"quantity": "the barrier to uniform reversal by the tetragonal structure, in meV per formula unit", "methods_and_checks": ["DFT, from structures that the learned potential PET-MAD proposed. Each semilocal functional has its own relaxations, and any other method is a single point on those of r²SCAN+rVV10. A barrier is its top over the starting state, so it leaves out the larger climb from any lower structure on the way. Barriers have no measured values. The nearest checks against measurements follow, for r²SCAN+rVV10. The steepest slope of a uniform reversal's energy against its polarisation, on the route where it's least, against the coercive fields along c of (111) HfO2 films with Ce, Y or Zr: 7.7 times as large on 5 values (mark 50%). This missed our marks. Films switch by nuclei and moving walls."], "members": [{"member": "Hf0.5Zr0.5O2", "r²SCAN+rVV10": 28.4, "r²SCAN": 24.7, "PBEsol": 28.9, "LDA": 31.3, "HSE06": 20.9}, {"member": "HfO2", "note": "Its own record lists a doubt. In r²SCAN the band by the tetragonal structure settled on another way than in r²SCAN+rVV10, so its top (40.5 meV per formula unit) isn't counted as this route's barrier.", "r²SCAN+rVV10": 37.8, "PBEsol": 40.2, "LDA": 42.2, "HSE06": 32.4}, {"member": "ZrO2", "note": "Its own record lists a doubt. In r²SCAN+rVV10 the band by the tetragonal structure passes through a structure 20 meV per formula unit below both polar states. The barrier that is given counts from the start, and the climb out of that structure is larger.", "r²SCAN+rVV10": 8.8, "r²SCAN": 6.2, "PBEsol": 14.2, "LDA": 16.1, "HSE06": 7.1}, {"member": "Hf0.75Zr0.25O2", "r²SCAN+rVV10": 31.3, "r²SCAN": 27.9, "PBEsol": 36.0, "LDA": 36.5, "HSE06": 26.9}, {"member": "Hf0.25Zr0.75O2", "r²SCAN+rVV10": 15.2, "r²SCAN": 12.5, "PBEsol": 19.9, "LDA": 21.4, "HSE06": 11.9}], "agreement": {"margin": 2.0, "all methods": {"on_each_member's_sign": {"agree": 5, "disagree": 0}, "on_each_pair's_order": {"agree": 10, "disagree": 0}}, "PBEsol against r²SCAN+rVV10": {"on_each_member's_sign": {"agree": 5, "disagree": 0}, "on_each_pair's_order": {"agree": 10, "disagree": 0}, "mean_difference": 3.54, "mean_absolute_difference_as_percent_of_the_mean_size": 14.6, "mean_absolute_difference_in_changes_between_members_as_percent_of_their_mean_size": 16.3}, "LDA against r²SCAN+rVV10": {"on_each_member's_sign": {"agree": 5, "disagree": 0}, "on_each_pair's_order": {"agree": 10, "disagree": 0}, "mean_difference": 5.2, "mean_absolute_difference_as_percent_of_the_mean_size": 21.4, "mean_absolute_difference_in_changes_between_members_as_percent_of_their_mean_size": 14.3}, "HSE06 against r²SCAN+rVV10": {"on_each_member's_sign": {"agree": 5, "disagree": 0}, "on_each_pair's_order": {"agree": 10, "disagree": 0}, "mean_difference": -4.46, "mean_absolute_difference_as_percent_of_the_mean_size": 18.4, "mean_absolute_difference_in_changes_between_members_as_percent_of_their_mean_size": 18.5}, "r²SCAN against r²SCAN+rVV10": {"on_each_member's_sign": {"agree": 4, "disagree": 0}, "on_each_pair's_order": {"agree": 6, "disagree": 0}, "mean_difference": -3.1, "mean_absolute_difference_as_percent_of_the_mean_size": 14.8, "mean_absolute_difference_in_changes_between_members_as_percent_of_their_mean_size": 5.0}}}, {"quantity": "the barrier to uniform reversal across the cation planes, in meV per formula unit", "methods_and_checks": ["DFT, from structures that the learned potential PET-MAD proposed. Each semilocal functional has its own relaxations, and any other method is a single point on those of r²SCAN+rVV10. A barrier is its top over the starting state, so it leaves out the larger climb from any lower structure on the way. Barriers have no measured values. The nearest checks against measurements follow, for r²SCAN+rVV10. The steepest slope of a uniform reversal's energy against its polarisation, on the route where it's least, against the coercive fields along c of (111) HfO2 films with Ce, Y or Zr: 7.7 times as large on 5 values (mark 50%). This missed our marks. Films switch by nuclei and moving walls."], "members": [{"member": "Hf0.5Zr0.5O2", "r²SCAN+rVV10": 158.1, "r²SCAN": 171.3, "PBEsol": 158.1, "LDA": 153.6, "HSE06": 189.5}, {"member": "HfO2", "r²SCAN+rVV10": 180.1, "r²SCAN": 192.7, "PBEsol": 176.6, "LDA": 170.1, "HSE06": 209.4}, {"member": "ZrO2", "r²SCAN+rVV10": 142.6, "r²SCAN": 154.4, "PBEsol": 148.4, "LDA": 138.1, "HSE06": 175.0}, {"member": "Hf0.75Zr0.25O2", "r²SCAN+rVV10": 170.1, "r²SCAN": 181.8, "PBEsol": 165.3, "LDA": 159.9, "HSE06": 199.9}, {"member": "Hf0.25Zr0.75O2", "r²SCAN+rVV10": 150.2, "r²SCAN": 161.6, "PBEsol": 155.0, "LDA": 145.8, "HSE06": 180.9}], "agreement": {"margin": 2.0, "all methods": {"on_each_member's_sign": {"agree": 5, "disagree": 0}, "on_each_pair's_order": {"agree": 10, "disagree": 0}}, "r²SCAN against r²SCAN+rVV10": {"on_each_member's_sign": {"agree": 5, "disagree": 0}, "on_each_pair's_order": {"agree": 10, "disagree": 0}, "mean_difference": 12.1, "mean_absolute_difference_as_percent_of_the_mean_size": 7.6, "mean_absolute_difference_in_changes_between_members_as_percent_of_their_mean_size": 4.7}, "PBEsol against r²SCAN+rVV10": {"on_each_member's_sign": {"agree": 5, "disagree": 0}, "on_each_pair's_order": {"agree": 10, "disagree": 0}, "mean_difference": 0.46, "mean_absolute_difference_as_percent_of_the_mean_size": 2.4, "mean_absolute_difference_in_changes_between_members_as_percent_of_their_mean_size": 31.1}, "LDA against r²SCAN+rVV10": {"on_each_member's_sign": {"agree": 5, "disagree": 0}, "on_each_pair's_order": {"agree": 10, "disagree": 0}, "mean_difference": -6.72, "mean_absolute_difference_as_percent_of_the_mean_size": 4.2, "mean_absolute_difference_in_changes_between_members_as_percent_of_their_mean_size": 18.0}, "HSE06 against r²SCAN+rVV10": {"on_each_member's_sign": {"agree": 5, "disagree": 0}, "on_each_pair's_order": {"agree": 10, "disagree": 0}, "mean_difference": 30.7, "mean_absolute_difference_as_percent_of_the_mean_size": 19.2, "mean_absolute_difference_in_changes_between_members_as_percent_of_their_mean_size": 8.2}}}, {"quantity": "the barrier on the lowest free path found, in meV per formula unit", "methods_and_checks": ["DFT, from structures that the learned potential PET-MAD proposed. Each semilocal functional has its own relaxations, and any other method is a single point on those of r²SCAN+rVV10. A barrier is its top over the starting state, so it leaves out the larger climb from any lower structure on the way. On a free path the rows of atoms needn't reverse in step, so its barrier depends on the cell's size. The main method is r²SCAN+rVV10. The other methods have only the saddle that is highest in the main one. Barriers have no measured values. The nearest checks against measurements follow, for r²SCAN+rVV10. The steepest slope of a uniform reversal's energy against its polarisation, on the route where it's least, against the coercive fields along c of (111) HfO2 films with Ce, Y or Zr: 7.7 times as large on 5 values (mark 50%). This missed our marks. Films switch by nuclei and moving walls."], "members": [{"member": "Hf0.5Zr0.5O2", "note": "Its own record lists a doubt. On the free path HSE06 has only a point at the r²SCAN+rVV10 top, and is much lower there. Its own top may lie elsewhere on that path and be higher.", "r²SCAN+rVV10": 16.9, "r²SCAN": 14.0, "PBEsol": 19.2, "LDA": 19.1, "HSE06": 11.8}, {"member": "HfO2", "r²SCAN+rVV10": 31.7, "r²SCAN": 28.8, "PBEsol": 34.4, "LDA": 35.0, "HSE06": 26.2}, {"member": "ZrO2", "note": "Its own record lists a doubt. In PET-MAD the free path passes through a structure 12 meV per formula unit below both polar states. The barrier that is given counts from the start, and the climb out of that structure is larger.", "r²SCAN+rVV10": 2.5, "r²SCAN": 1.4, "PBEsol": 4.8, "LDA": 6.5, "HSE06": 1.1}, {"member": "Hf0.75Zr0.25O2", "r²SCAN+rVV10": 20.9, "r²SCAN": 18.8, "PBEsol": 25.0, "LDA": 24.4, "HSE06": 17.5}, {"member": "Hf0.25Zr0.75O2", "r²SCAN+rVV10": 7.6, "r²SCAN": 6.2, "PBEsol": 12.8, "LDA": 12.2, "HSE06": 5.6}], "agreement": {"margin": 2.0, "all methods": {"on_each_member's_sign": {"agree": 4, "disagree": 0, "too_close_to_tell": 1}, "on_each_pair's_order": {"agree": 10, "disagree": 0}}, "r²SCAN against r²SCAN+rVV10": {"on_each_member's_sign": {"agree": 4, "disagree": 0, "too_close_to_tell": 1}, "on_each_pair's_order": {"agree": 10, "disagree": 0}, "mean_difference": -2.08, "mean_absolute_difference_as_percent_of_the_mean_size": 13.1, "mean_absolute_difference_in_changes_between_members_as_percent_of_their_mean_size": 7.1}, "PBEsol against r²SCAN+rVV10": {"on_each_member's_sign": {"agree": 5, "disagree": 0}, "on_each_pair's_order": {"agree": 10, "disagree": 0}, "mean_difference": 3.32, "mean_absolute_difference_as_percent_of_the_mean_size": 20.9, "mean_absolute_difference_in_changes_between_members_as_percent_of_their_mean_size": 10.6}, "LDA against r²SCAN+rVV10": {"on_each_member's_sign": {"agree": 5, "disagree": 0}, "on_each_pair's_order": {"agree": 10, "disagree": 0}, "mean_difference": 3.52, "mean_absolute_difference_as_percent_of_the_mean_size": 22.1, "mean_absolute_difference_in_changes_between_members_as_percent_of_their_mean_size": 7.7}, "HSE06 against r²SCAN+rVV10": {"on_each_member's_sign": {"agree": 4, "disagree": 0, "too_close_to_tell": 1}, "on_each_pair's_order": {"agree": 10, "disagree": 0}, "mean_difference": -3.48, "mean_absolute_difference_as_percent_of_the_mean_size": 21.9, "mean_absolute_difference_in_changes_between_members_as_percent_of_their_mean_size": 15.8}}}, {"quantity": "the polarisation that reverses by the tetragonal structure, in μC/cm²", "methods_and_checks": ["DFT, from structures that the learned potential PET-MAD proposed. Each semilocal functional has its own relaxations, and any other method is a single point on those of r²SCAN+rVV10. The nearest checks against measurements follow, for r²SCAN+rVV10. The polarisation by the tetragonal route, against spontaneous ones inferred from Y-doped HfO2 films: 12% off on 3 values (mark 20%). This met our marks. That polarisation, against √3 times the remanent one of (111) HfO2 films with Ce, Y or Zr: 2.1 times as large on 5 values (mark 20%); the changes are 46% off; 2 of 2 go the right way. This missed our marks. A remanent value counts only the part of a film that is polar and switches."], "members": [{"member": "Hf0.5Zr0.5O2", "r²SCAN+rVV10": 50.1, "r²SCAN": 47.9, "PBEsol": 50.7, "LDA": 53.0}, {"member": "HfO2", "r²SCAN+rVV10": 48.9, "r²SCAN": 46.4, "PBEsol": 49.4, "LDA": 52.3}, {"member": "ZrO2", "r²SCAN+rVV10": 47.5, "r²SCAN": 45.0, "PBEsol": 48.9, "LDA": 51.3}, {"member": "Hf0.75Zr0.25O2", "r²SCAN+rVV10": 48.4, "r²SCAN": 45.9, "PBEsol": 49.1, "LDA": 51.9}, {"member": "Hf0.25Zr0.75O2", "r²SCAN+rVV10": 47.9, "r²SCAN": 45.4, "PBEsol": 49.0, "LDA": 51.4}], "agreement": {"margin": 0.3, "all methods": {"on_each_member's_sign": {"agree": 5, "disagree": 0}, "on_each_pair's_order": {"agree": 6, "disagree": 0, "too_close_to_tell": 4}}, "r²SCAN against r²SCAN+rVV10": {"on_each_member's_sign": {"agree": 5, "disagree": 0}, "on_each_pair's_order": {"agree": 10, "disagree": 0}, "mean_difference": -2.44, "mean_absolute_difference_as_percent_of_the_mean_size": 5.0, "mean_absolute_difference_in_changes_between_members_as_percent_of_their_mean_size": 9.7}, "PBEsol against r²SCAN+rVV10": {"on_each_member's_sign": {"agree": 5, "disagree": 0}, "on_each_pair's_order": {"agree": 6, "disagree": 0, "too_close_to_tell": 4}, "mean_difference": 0.86, "mean_absolute_difference_as_percent_of_the_mean_size": 1.8, "mean_absolute_difference_in_changes_between_members_as_percent_of_their_mean_size": 37.1}, "LDA against r²SCAN+rVV10": {"on_each_member's_sign": {"agree": 5, "disagree": 0}, "on_each_pair's_order": {"agree": 9, "disagree": 0, "too_close_to_tell": 1}, "mean_difference": 3.42, "mean_absolute_difference_as_percent_of_the_mean_size": 7.0, "mean_absolute_difference_in_changes_between_members_as_percent_of_their_mean_size": 30.6}}}, {"quantity": "the polarisation that reverses across the cation planes, in μC/cm²", "methods_and_checks": ["DFT, from structures that the learned potential PET-MAD proposed. Each semilocal functional has its own relaxations, and any other method is a single point on those of r²SCAN+rVV10. The nearest checks against measurements follow, for r²SCAN+rVV10. The polarisation by the tetragonal route, against spontaneous ones inferred from Y-doped HfO2 films: 12% off on 3 values (mark 20%). This met our marks. That polarisation, against √3 times the remanent one of (111) HfO2 films with Ce, Y or Zr: 2.1 times as large on 5 values (mark 20%); the changes are 46% off; 2 of 2 go the right way. This missed our marks. A remanent value counts only the part of a film that is polar and switches."], "members": [{"member": "Hf0.5Zr0.5O2", "r²SCAN+rVV10": 71.7, "r²SCAN": 73.2, "PBEsol": 71.3, "LDA": 71.0}, {"member": "HfO2", "r²SCAN+rVV10": 73.3, "r²SCAN": 74.9, "PBEsol": 72.9, "LDA": 72.1}, {"member": "ZrO2", "r²SCAN+rVV10": 72.6, "r²SCAN": 74.4, "PBEsol": 71.9, "LDA": 71.5}, {"member": "Hf0.75Zr0.25O2", "r²SCAN+rVV10": 73.2, "r²SCAN": 74.9, "PBEsol": 72.7, "LDA": 72.0}, {"member": "Hf0.25Zr0.75O2", "r²SCAN+rVV10": 72.8, "r²SCAN": 74.5, "PBEsol": 72.2, "LDA": 71.7}], "agreement": {"margin": 0.3, "all methods": {"on_each_member's_sign": {"agree": 5, "disagree": 0}, "on_each_pair's_order": {"agree": 7, "disagree": 0, "too_close_to_tell": 3}}, "r²SCAN against r²SCAN+rVV10": {"on_each_member's_sign": {"agree": 5, "disagree": 0}, "on_each_pair's_order": {"agree": 8, "disagree": 0, "too_close_to_tell": 2}, "mean_difference": 1.66, "mean_absolute_difference_as_percent_of_the_mean_size": 2.3, "mean_absolute_difference_in_changes_between_members_as_percent_of_their_mean_size": 18.4}, "PBEsol against r²SCAN+rVV10": {"on_each_member's_sign": {"agree": 5, "disagree": 0}, "on_each_pair's_order": {"agree": 8, "disagree": 0, "too_close_to_tell": 2}, "mean_difference": -0.52, "mean_absolute_difference_as_percent_of_the_mean_size": 0.7, "mean_absolute_difference_in_changes_between_members_as_percent_of_their_mean_size": 21.1}, "LDA against r²SCAN+rVV10": {"on_each_member's_sign": {"agree": 5, "disagree": 0}, "on_each_pair's_order": {"agree": 7, "disagree": 0, "too_close_to_tell": 3}, "mean_difference": -1.06, "mean_absolute_difference_as_percent_of_the_mean_size": 1.5, "mean_absolute_difference_in_changes_between_members_as_percent_of_their_mean_size": 28.9}}}]}